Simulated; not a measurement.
{"title": "AlCl₃(g) + H* → AlCl₂* + HCl(g), at a surface N atom on H-covered GaN(000-1)", "sort": "exchange with a surface group", "process": "epitaxy on GaN from the vapour, or its doping, pretreatment or contamination", "equation": "AlCl₃(g) + H* → AlCl₂* + HCl(g)", "surface": "H-covered GaN(000-1): the face that ends in N. Three top atoms in four bear H. The site is a surface N atom. In the equation, * marks a group on the surface.", "molecules": ["aluminium trichloride"], "series": [{"series": "exchange with a surface group, as the reaction changes (crystal: GaN; face: (000-1); cover of the other sites: H; at a surface N atom, with one top atom in four uncovered)", "what_changes": "the reaction", "here": "AlCl₃(g) + H* → AlCl₂* + HCl(g)"}, {"series": "exchange with a surface group, as the face changes (reaction: AlCl₃(g) + H* → AlCl₂* + HCl(g); crystal: GaN; cover of the other sites: H)", "what_changes": "the face", "here": "(000-1), at a surface N atom, with one top atom in four uncovered"}, {"series": "exchange with a surface group, as the crystal changes (reaction: AlCl₃(g) + H* → AlCl₂* + HCl(g); face: (000-1); cover of the other sites: H; at a surface N atom, with one top atom in four uncovered)", "what_changes": "the crystal", "here": "GaN"}], "method": {"slab": "The slab has 8 atomic layers, and was built at the bulk's r²SCAN+rVV10 lattice constants. Its lowest two layers are held, as is the underside's ending of H on three dangling bonds in four and NH₃ on the fourth. The top's reconstruction and cover were chosen, and weren't tested against others. For this record DFT relaxed all but the 45 held atoms of the slab's 126 (Ga₄₈N₅₁H₂₇), in a periodic cell of 11.01 by 11.01 Å at 120° (1.05 nm²) that is 27.5 Å high.", "dft": "Plane-wave PAW DFT in our DFT code, with a cutoff of 510 eV (around which the plane waves fade out), a 2×2 mesh of k-points shifted from Γ by 0.5 and 0.5 of a step, Gaussian smearing of 0.02 eV and a dipole correction. Each gas is one molecule in a box, at the same cutoff. Structures were converged on r²SCAN+rVV10's own forces, to 0.03 eV/Å unless a doubt says otherwise, by our optimiser, in which a learned potential only chooses the next point. Each energy is then a single point with a search for lower electronic states, magnetic ones included. The values in HSE06-D3(BJ), rev-vdW-DF2, RPBE and ωB97M-V are such single points on r²SCAN+rVV10's structures, and not those methods' own minima or saddles. RPBE has no dispersion term, so can put a state that dispersion binds, as it does a large adsorbed molecule, far too high.", "search": "Paths were searched with the potential PET-MAD (PET-MAD-S 1.6, learned from r²SCAN without spin), with D3(BJ) added. From 1 choice of reacting atoms it relaxed 290 poses with the bonds half made, tried to climb from 9 of them to saddles, and drove the bonds from 78 other starts, and found 1 path. One of the lowest paths was then tried in DFT. A path, or another reaction altogether, may exist.", "zero_point_terms": "They are harmonic, from the vibrations of 9 atoms at and around the reacting bonds, with all the others held. Each is for r²SCAN+rVV10's own states, and needn't suit a method whose value is between others.", "warnings": "The optimiser's points go through the program's interface for dynamics, which can warn of a trajectory's energy whenever the search jumps to an unrelated structure. A real change of electronic state at a given structure shows against its single point, and is then listed as a doubt."}, "known_errors": ["This sort of step hasn't been checked against measurements. Where 17 of our saddles' energies from the gas were set against experiments, mostly for small molecules on silicon and metals, r²SCAN+rVV10 was off by 0.38 eV on average (70% of their mean size), and too low in 16. On the same structures the error was 0.30 eV (55%) in rev-vdW-DF2, 0.28 eV (51%) in RPBE.", "In 94 random steps of this kind, a second search with two to four times the tries found a path more than 0.1 eV lower, or one with no barrier, in 6, where barriers averaged 1.0 eV. Six slower ones hadn't ended, and neither search can find a mechanism that wasn't among its routes.", "On our structures, mostly of non-metals, VASP's single points repeated 133 of r²SCAN+rVV10's barriers to 0.008 eV on average (1% of their mean size), and 159 reaction energies to 0.012 eV (1%). A finer k-mesh moved such values by under 0.01 eV on average (under 1%), and by 0.17 eV at most.", "Energies are electronic ones, extrapolated to no smearing, with no zero-point, thermal or entropy terms and no spin–orbit coupling. They hold for this slab and coverage, and the slab's size wasn't varied for this case."], "reacting_bonds": {"where_the_product's_search_began": "the molecule's Cl atom bonds to the surface group's H atom, and the rest of the molecule stays on the surface", "bonds_to_form": ["Cl128–H125"], "bonds_to_break": ["N5–H125"], "pairs_that_the_search_drew_together": ["Al127–N5"], "bonds_free_to_break_or_stay": ["Al127–Cl128"]}, "outcome": "No path for this step was found, so the barrier is unknown. One search ended thus: “It reacted in another way first.” The product is the lowest that a separate search with the potential found, relaxed by DFT.", "values": [{"quantity": "barrier", "definition": "No path was found.", "eV": null}, {"quantity": "adsorption energy", "definition": "The energy of the adsorbed complex less that of the reactants apart. It's negative where the gas binds, before it reacts. Only places near the reacting sites were searched.", "eV": {"r²SCAN+rVV10": -3.53, "HSE06-D3(BJ)": -3.85, "rev-vdW-DF2": -3.25, "RPBE": -2.18, "ωB97M-V": -3.63}, "agreement": "The slab's 4 methods with dispersion agree on the sign, and span 0.60 eV, or 17% of r²SCAN+rVV10's value. RPBE, without dispersion, has the same sign as r²SCAN+rVV10.", "zero_point_term_to_add_eV": {"r²SCAN+rVV10": 0.04}}, {"quantity": "reaction energy", "definition": "The energy of the products apart less that of the reactants apart. It's negative where the step releases energy.", "eV": {"r²SCAN+rVV10": -0.49, "HSE06-D3(BJ)": -0.76, "rev-vdW-DF2": -0.47, "RPBE": 0.09, "ωB97M-V": -0.55}, "agreement": "The slab's 4 methods with dispersion agree on the sign, and span 0.29 eV, or 59% of r²SCAN+rVV10's value. RPBE, without dispersion, has the opposite sign to r²SCAN+rVV10.", "zero_point_term_to_add_eV": {"r²SCAN+rVV10": -0.14}}], "states": {"about": "All of these are r²SCAN+rVV10's, unless a key names another method. An atom's number is its place in the cell, and a bonded neighbour is any atom within about 1.3 times the sum of the covalent radii, which at a saddle can be a mere contact. Energies count from the surface before the step, with any arriving gas far away. Stiff vibrations are the harmonic ones above 1300 cm⁻¹, of the atoms around the reacting bonds alone. A slab's gap and edges are those of the whole thin slab at its k-points, surface states and underside included, so they aren't the material's own. Those points omit Γ, so they can overstate even the slab's gap, and serve only to compare states. Where a molecule has no bound empty level, its LUMO is a state of its box. The dipole is the whole cell's, and is positive where its positive end is on top.", "in_order": [{"state": "the surface before the step", "is": "a minimum", "lengths_Å": {"N5–H125": 1.02}, "stiff_vibrations_per_cm": [3454], "bonded_neighbours_Å": {"N5": "H125 1.02, Ga18 1.94, Ga15 1.96, Ga19 1.96", "H125": "N5 1.02"}, "bader_charges_e": {"N5": -1.47, "H125": 0.35}, "gap_eV": {"r²SCAN+rVV10": 3.11, "HSE06-D3(BJ)": 3.84}, "band_edges_from_the_vacuum_eV": {"r²SCAN+rVV10": {"highest_filled": -4.45, "lowest_empty": -1.34}, "HSE06-D3(BJ)": {"highest_filled": -4.94, "lowest_empty": -1.1}}, "dipole_e_Å": 0.14}, {"state": "the arriving gas", "is": "a molecule of AlCl₃", "lengths_Å": {"Al127–Cl128": 2.07}, "bonded_neighbours_Å": {"Al127": "Cl129 2.07, Cl130 2.07, Cl128 2.07", "Cl128": "Al127 2.07"}, "bader_charges_e": {"Al127": 2.44, "Cl128": -0.81}, "homo_lumo_gap_eV": {"r²SCAN+rVV10": 6.51, "HSE06-D3(BJ)": 7.14}}, {"state": "the adsorbed complex", "is": "a minimum off the path, the lowest that was found with the gas whole, which may lie at another site", "energy_eV": -3.53, "lengths_Å": {"Al127–Cl128": 2.16, "Al127–N10": 1.88, "Al127–Ga19": 3.18}, "stiff_vibrations_per_cm": [3419], "bonded_neighbours_Å": {"N10": "Al127 1.88, Ga19 1.96, Ga22 1.96, Ga24 1.96", "Ga19": "N31 1.93, N7 1.94, N5 1.94, N10 1.96", "Al127": "N10 1.88, Cl129 2.16, Cl130 2.16, Cl128 2.16", "Cl128": "Al127 2.16"}, "bader_charges_e": {"N10": -1.88, "Ga19": 1.68, "Al127": 2.48, "Cl128": -0.83, "sum over the atoms from the gas": -0.02}, "gap_eV": {"r²SCAN+rVV10": 3.15, "HSE06-D3(BJ)": 4.03}, "dipole_e_Å": -0.9, "other_bonds_since_the_reactants": "N10–Al127 formed"}, {"state": "the surface after the step", "is": "a minimum", "lengths_Å": {"Al127–N5": 1.95}, "bonded_neighbours_Å": {"N5": "Al127 1.95, Ga18 1.95, Ga19 1.96, Ga15 2.00", "Al127": "N5 1.95, N10 1.95, Cl129 2.16, Cl130 2.16"}, "bader_charges_e": {"N5": -1.84, "Al127": 2.48}, "gap_eV": {"r²SCAN+rVV10": 3.06, "HSE06-D3(BJ)": 3.93}, "band_edges_from_the_vacuum_eV": {"r²SCAN+rVV10": {"highest_filled": -5.77, "lowest_empty": -2.71}, "HSE06-D3(BJ)": {"highest_filled": -6.32, "lowest_empty": -2.39}}, "dipole_e_Å": -0.74, "other_bonds_since_the_reactants": "N10–Al127 formed"}, {"state": "the leaving gas", "is": "a molecule of HCl", "lengths_Å": {"Cl128–H125": 1.28}, "stiff_vibrations_per_cm": [2969], "bonded_neighbours_Å": {"H125": "Cl128 1.28", "Cl128": "H125 1.28"}, "bader_charges_e": {"H125": 0.29, "Cl128": -0.29}, "homo_lumo_gap_eV": {"r²SCAN+rVV10": 7.77, "HSE06-D3(BJ)": 8.29}}]}, "structures": {"about": "Positions in Å of the reacting groups and the atoms that hold them, with the vacuum along +z. The slab is periodic in its plane, so two bonded atoms may be printed a cell apart. The minima and saddles are r²SCAN+rVV10's.", "the surface before the step": "N5 1.83 3.18 16.64; N10 1.83 6.35 16.69; Ga15 0.95 1.52 16.06; Ga18 3.67 3.18 16.01; Ga19 0.95 4.83 16.05; H125 1.85 3.18 17.66", "the surface after the step": "N5 1.84 3.35 16.79; N10 1.84 6.18 16.77; Ga15 1.00 1.63 16.21; Ga18 3.63 3.19 16.04; Ga19 0.86 4.74 15.82; Al127 1.91 4.78 18.12; Cl129 3.56 4.84 19.51; Cl130 0.21 4.81 19.46"}, "run_times": ["relaxations with the learned potential PET-MAD and D3(BJ) (126 atoms): 21 s on 8 vCPUs (Intel Xeon).", "search for the step's paths with the learned potential PET-MAD and D3(BJ), 2 runs (130 atoms): 4,627 to 8,154 s each on 16 vCPUs (AMD EPYC, Intel Xeon).", "r²SCAN+rVV10 relaxation in our DFT code, with the learned potential PET-MAD choosing the steps, 7 runs (126 to 130 atoms): 48 to 294 s each on 16 vCPUs (AMD EPYC, Intel Xeon).", "r²SCAN+rVV10 single point in our DFT code, with a search for lower electronic states, 7 runs (126 to 130 atoms): 139 to 437 s each on 16 vCPUs (AMD EPYC, AMD EPYC 9755, Intel Xeon).", "r²SCAN+rVV10 relaxation of a molecule in our DFT code, with the learned potential PET-MAD choosing the steps, 2 runs (2 to 4 atoms): 15 to 30 s each on 8 vCPUs (AMD EPYC, Intel Xeon).", "r²SCAN+rVV10 single point of a molecule in our DFT code, with a search for lower electronic states, 2 runs (2 to 4 atoms): 17 to 20 s each on 8 vCPUs (AMD EPYC, AMD EPYC 9755).", "r²SCAN+rVV10 search for saddles and their ends in our DFT code, with the learned potential PET-MAD choosing the steps, 2 runs (130 atoms): 1,337 to 2,382 s each on 16 vCPUs (AMD EPYC, Intel Xeon).", "search for the lowest product with the learned potential PET-MAD and D3(BJ) (130 atoms): 302 s on 16 vCPUs (AMD EPYC).", "rev-vdW-DF2 single point of a molecule in our DFT code, with a search for lower electronic states, 2 runs (2 to 4 atoms): 14 to 18 s each on 8 vCPUs (AMD EPYC, Intel Xeon).", "RPBE single point of a molecule in our DFT code, with a search for lower electronic states, 2 runs (2 to 4 atoms): 5 to 7 s each on 8 vCPUs (AMD EPYC, AMD EPYC 9755).", "HSE06-D3(BJ) single point of a molecule in our DFT code, with a search for lower electronic states, 2 runs (2 to 4 atoms): 14 s each on 8 vCPUs (AMD EPYC, AMD EPYC 9755).", "ωB97M-V single point of a molecule in our DFT code, with a search for lower electronic states, 2 runs (2 to 4 atoms): 46 to 47 s each on 8 vCPUs (AMD EPYC, Intel Xeon).", "rev-vdW-DF2 single point in our DFT code, with a search for lower electronic states, 4 runs (126 to 130 atoms): 106 to 146 s each on 16 vCPUs (AMD EPYC, Intel Xeon, Intel Xeon 6975P-C).", "RPBE single point in our DFT code, with a search for lower electronic states, 4 runs (126 to 130 atoms): 114 to 217 s each on 16 vCPUs (AMD EPYC, AMD EPYC 9755, Intel Xeon).", "HSE06-D3(BJ) single point in our DFT code, with a search for lower electronic states (126 atoms): 1,635 s on 16 vCPUs (AMD EPYC 9755).", "ωB97M-V single point in our DFT code, with a search for lower electronic states (126 atoms): 2,800 s on 16 vCPUs (Intel Xeon).", "HSE06-D3(BJ) single point in our DFT code, with a search for lower electronic states, 3 runs (128 to 130 atoms): 23 to 27 s each on one H100.", "ωB97M-V single point in our DFT code, with a search for lower electronic states, 3 runs (128 to 130 atoms): 54 to 62 s each on one H100.", "r²SCAN+rVV10 force constants by finite differences in our DFT code, 4 runs (126 to 130 atoms): 944 to 2,042 s each on 16 vCPUs (AMD EPYC 9755, Intel Xeon).", "r²SCAN+rVV10 force constants by finite differences in our DFT code, 2 runs (2 to 4 atoms): 42 to 72 s each on 8 vCPUs (AMD EPYC, Intel Xeon)."]}